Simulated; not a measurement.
{"formula": "LaZrCo10", "space_group": "Pmmm", "property": "magnetic ground state among collinear orders", "method": {"name": "r²SCAN", "program": "dft", "known_error": "On metals of V to Ni other than oxides and halides in our tests, it told rightly whether a magnet has a net moment or is an antiferromagnet in 82 of 96, made strong magnets' net moments 14% too large on average, and gave moments to 13 of 22 that have no magnetic order. Its competing phases and elements may have used any of our builds. Put on one zero, their energies agreed within 0.13 meV per atom in nine of ten, but about one magnetic run in fifty ended in another state."}, "notes": ["The moments are spins alone, and a site's is that within a sphere whose radius is about 0.4 of its atom's shortest bond.", "A label such as Co1 counts that element's sites, in the structure's order.", "Moments that are too large can reverse the polarisation's sign, as they do in iron.", "r²SCAN puts the magnetic metals Cr, Fe and Co too low in energy beside many of their compounds, so one that has been made can seem unstable, most of all where that element is among its competing phases.", "In our tests r²SCAN made most magnetic metals' net moments too large, a few by over half. A weak moment can be several times too large, and even a large one may not be real."], "caution": "Some of these results are doubtful; see the notes after them.", "values": {"magnetic_order": "ferromagnetic", "kind_of_order_is_decided_in_this_method": true, "net_moment_μB_per_formula_unit": 14.93, "magnetisation_T": 1.05, "site_moments_μB": {"La": -0.26, "Zr": -0.47, "Co1": 1.78, "Co2": 1.7, "Co3": 1.76, "Co4": 1.72, "Co5": 1.83}, "spin_polarisation_at_fermi_level_percent": -56, "list_of_orders": [{"order": "parallel spins", "energy_meV_per_magnetic_atom": 0}, {"order": "spins opposed in none of the Co5–Co5 pairs at 2.36 Å, none of the Co1–Co3 pairs at 2.36 Å, none of the Co1–Co5 pairs at 2.40 Å, all of the Co2–Co4 pairs at 2.56 Å and none of the Co3–Co3 pairs at 2.62 Å", "energy_meV_per_magnetic_atom": 49}, {"order": "spins opposed in none of the Co5–Co5 pairs at 2.36 Å, none of the Co1–Co3 pairs at 2.36 Å, all of the Co1–Co5 pairs at 2.40 Å, none of the Co2–Co4 pairs at 2.56 Å and none of the Co3–Co3 pairs at 2.62 Å", "energy_meV_per_magnetic_atom": 156}, {"order": "spins opposed in all of the Co5–Co5 pairs at 2.36 Å, none of the Co1–Co3 pairs at 2.36 Å, half of the Co1–Co5 pairs at 2.40 Å, none of the Co2–Co4 pairs at 2.56 Å and none of the Co3–Co3 pairs at 2.62 Å", "energy_meV_per_magnetic_atom": 203}]}, "structure": {"cell": {"a": 3.932, "b": 4.849, "c": 8.684}, "sites": [["La", "1a", 0, 0, 0], ["Zr", "1g", 0, 0.5, 0.5], ["Co", "1d", 0.5, 0, 0.5], ["Co", "1f", 0.5, 0.5, 0], ["Co", "2q", 0, 0, 0.3492], ["Co", "2r", 0, 0.5, 0.189], ["Co", "4v", 0.5, 0.2569, 0.2635]], "relaxed_in": "r²SCAN", "starting_structure": "a calculated one from the Alexandria database"}, "ground_state": {"method": "r²SCAN", "program": "dft", "energy_above_hull_meV_per_atom": 68}, "notes_on_the_results": {"notes": ["By their coarse meshes of k-points, the list's energies can be several meV off.", "The polarisation is averaged over about 0.1 eV, and is negative since it favours the minority spin.", "The opposed moments on La and Zr are too small to count in the order's name, and over 0.5 μB they would make it ferrimagnetic.", "This is the lowest state found from 35 collinear starts. The list's distances and energies, per Co, are from rougher runs with fewer k-points, on the structure relaxed from parallel spins. The list leaves out further states, from +164 up."]}}